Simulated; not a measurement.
{"formula": "Sr6Co4O13", "space_group": "C2/m", "property": "band gap and magnetic moments under pressure", "method": {"name": "r²SCAN+U (U = 2.3 eV on Co), from cells of slightly less and more volume with the shape and atoms relaxed, at 0 K", "program": "dft", "known_error": "In our tests of r²SCAN on nine mostly stiff crystals without moments, the gap's dE/d ln V was on average 1.0 eV from the measured one and its dE/dP 7 meV per GPa, though a soft crystal's error per GPa can be many times that, and those tests say nothing of a magnet's slopes."}, "notes": ["The remaining notes are on the crystal's structure and ground state.", "In our tests on oxides, the gap in r²SCAN with a U missed measured ones by 0.5 eV on average, and was about as often too wide as too narrow.", "r²SCAN+U can choose the wrong magnetic order, or give one to a crystal that really has none.", "With a U, an order of the d orbitals can distort a crystal far more than it really does."], "caution": "Some of these results are doubtful; see the notes after them.", "structure": {"cell": {"a": 19.788, "b": 5.513, "c": 5.505, "beta": 90.24}, "sites": [["Sr", "2a", 0, 0, 0], ["Sr", "2d", 0, 0.5, 0.5], ["Sr", "4i", 0.1798, 0, 0.9985], ["Sr", "4i", 0.3227, 0, 0.4998], ["Co", "4i", 0.1061, 0, 0.5001], ["Co", "4i", 0.4054, 0, 0.0017], ["O", "2b", 0, 0.5, 0], ["O", "4i", 0.1998, 0, 0.4994], ["O", "4i", 0.311, 0, 0.0011], ["O", "8j", 0.0887, 0.2343, 0.7352], ["O", "8j", 0.0907, 0.2346, 0.2628]], "relaxed_in": "r²SCAN+U (U = 2.3 eV on Co)", "starting_structure": "a calculated one from the Materials Project"}, "values": {"gap_slope_with_pressure_meV_per_GPa": 7.8, "gap_slope_with_log_volume_eV": -0.93, "least_direct_gap_slope_with_log_volume_eV": null, "log_moment_slope_with_log_volume": 0.26, "hydrostatic_bulk_modulus_GPa": 120}, "ground_state": {"method": "r²SCAN+U", "program": "dft", "energy_above_hull_meV_per_atom": 19, "band_gap_eV": 0.86, "magnetic_order": "antiferromagnetic", "kind_of_order_is_decided_in_this_method": false}, "notes_on_the_results": {"notes": ["With 2% less and more volume (steps of 0.02 in ln V), and the shape and atoms relaxed, in the same magnetic order, the pressure changes by +2.53 and −2.27 GPa, which is a bulk modulus of 120 GPa. Each 1% of volume changes a by 0.29%, b by 0.35% and c by 0.35%, and the angles too.", "The r²SCAN+U gap changes by +18 meV when squeezed and by −19 meV when stretched, so dE/d ln V is −0.93 eV and dE/dP is 7.8 meV per GPa.", "The least direct gap is given no slope, since the cell folds the bands of a smaller one.", "The integral of the spin density's size, which is 0.58 μB per atom, changes by −0.53% when squeezed and by +0.53% when stretched, so d ln m/d ln V is 0.26.", "A slope of under 1 eV in the volume is within the method's error, so even its sign is unsure.", "The remaining notes are on the crystal's structure and ground state.", "The crystal's structure is within 0.1 Å of space group Cmmm.", "The crystal's relaxation began in space group Cmmm with 23 atoms in the primitive cell, and didn't keep that symmetry."]}, "run_times": {"this_property": ["r²SCAN+U relaxation in a fixed cell, 7 runs (46 atoms, 64 k-points, spin-polarised): from 36 s (2 steps) to 3.5 min (6 steps) on 16 vCPUs, summing to 14 min.", "r²SCAN+U single point with band energies, 3 runs (46 atoms, 64 k-points, spin-polarised): from 71 s (bands at 27 k-points) to 2.0 min (bands at 32 k-points) on 16 vCPUs (Intel Xeon), summing to 4.5 min.", "Together these used 4.9 vCPU-hours."]}}